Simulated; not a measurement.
{"formula": "CdP4", "space_group": "P2_1/c", "property": "an insulator's band gap by Slater's half-occupation idea, a semilocal stand-in for GW", "method": {"name": "the DFT-1/2 method, starting from the crystal as relaxed in r²SCAN", "program": "VASP 6.6.1; Quantum ESPRESSO 7.5 for the free atoms' tabulated potentials", "run_in": "PBEsol-1/2", "in_general": "Ferreira, Marques and Teles's method (2008) adds to PBEsol the change in an atom's potential on losing half an electron, cut off to give the widest gap. It is self-consistent, without spin–orbit coupling. Against Tran and Blaha's measured gaps (2017), ours average 0.3 eV too wide for 32 semiconductors (at worst 1.0), and too narrow for five wide-gap oxides (0.5), seven wide-gap halides (1.0), and copper(I) oxide and halides (0.9). Quantum ESPRESSO's atomic code gives that change in the potential, and VASP the levels. Our own scripts trim the change, add it to the PAW data, choose the shells and radii, and find the band edges.", "caveats": ["Its base functional and its rule for d shells were kept here partly because the alternatives overshot measured gaps further, and this crystal may have been among those compared."]}, "caution": "Some of these results are doubtful; see the notes after them.", "values": {"band_gap_in_PBEsol-1/2_in_eV": 0.65, "excess_of_the_least_direct_gap_over_the_band_gap_in_PBEsol-1/2_in_eV": 0.16}, "structure": {"cell": {"a": 5.29, "b": 5.176, "c": 7.662, "beta": 99.48}, "sites": [["Cd", "2a", 0, 0, 0], ["P", "4e", 0.2622, 0.2104, 0.7517], ["P", "4e", 0.3995, 0.602, 0.1002]], "relaxed_in": "r²SCAN", "starting_structure": "a measured one from the Crystallography Open Database"}, "notes_on_the_results": {"notes": ["Band gap in PBEsol-1/2, by VASP, on the structure that r²SCAN gave: 0.65 eV, indirect, from Γ to a point near k = (0.11, 0, −0.23). At their nearest, the two edges' k-points lie 0.22 Å⁻¹ apart. The least direct gap is 0.82 eV, at a point near k = (0.03, 0, −0.01). Here k is in the reciprocal axes of the conventional cell.", "In plain PBEsol, the valence top's projection on the atoms' orbitals is 74% P p and 12% Cd d. A quarter of an electron was taken from P 3p, since its atoms are bonded to corrected atoms and share the hole with them.", "The radius was scanned on a coarser k-mesh, where plain PBEsol gives a gap of 0.37 eV. With P 3p's potential cut off at 1.44, 1.69 and 1.98 Å, the gap is 0.60, 0.65 and 0.62 eV, so 1.73 Å was taken, at the peak of a curve through those.", "With the correction, Cd 4d holds 13% of the top on that mesh, short of the quarter from which a shell is corrected. Correcting it too would give 1.14 eV there, in place of 0.65. That threshold is only a convention, and a like crystal may fall on its other side.", "With the correction, the projection is 75% P p and 13% Cd d at the valence top, and 50% P p, 23% P s and 17% P d at the conduction bottom.", "Band gap in r²SCAN itself, by our DFT code in the ground state: 0.62 eV, indirect, from Γ to a point near k = (0.11, 0, −0.21)."]}, "run_times": {"this_calculation": ["VASP, PBEsol-1/2 ground state and band-edge search, with the coarser runs that choose the correction (10 atoms, 90 k-points): 3.8 min on 16 vCPUs (AMD EPYC)."]}}